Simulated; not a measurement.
{"formula": "Sr2CaAlO4F", "space_group": "Fmmm", "property": "relaxed structure and formation energy", "method": {"name": "r²SCAN", "program": "dft", "known_error": "On oxides and halides in our tests, it missed measured formation enthalpies by 0.07 eV per atom and volumes by 1% on average. Its competing phases and elements may have used any of our builds. Put on one zero, their energies agreed within 0.13 meV per atom in nine of ten, but about one magnetic run in fifty ended in another state."}, "notes": ["A learned potential took the relaxation's first steps, and DFT finished it. No distortion of lower symmetry was looked for, except any that an order of spins or orbitals brings, so the crystal may be unstable against one.", "The hull is built from a list of measured and predicted phases of these elements, in the same method. Most of those were relaxed by a learned potential and then loosely by DFT, which in a few left the potential's cell as it was.", "A label such as Sr1 counts that element's sites, in the structure's order.", "Our list of phases has no other structure of this formula, so none was compared.", "The relaxed crystal is itself among the listed phases, one from the Materials Project.", "The gap in r²SCAN is typically 20 to 30% too narrow, by our tests."], "structure": {"cell": {"a": 9.25, "b": 9.504, "c": 10.973}, "sites": [["Sr", "8f", 0.25, 0.25, 0.25], ["Sr", "8h", 0, 0.1674, 0], ["Ca", "8g", 0.3316, 0, 0], ["Al", "8i", 0, 0, 0.2496], ["O", "16m", 0, 0.1404, 0.3543], ["O", "16n", 0.1475, 0, 0.1455], ["F", "8e", 0.25, 0.25, 0]], "relaxed_in": "r²SCAN", "before_relaxation": {"source": "a calculated one from the Materials Project", "space_group": "Fmmm", "cell": {"a": 9.369, "b": 9.622, "c": 11.09}, "sites": [["Sr", "8f", 0.25, 0.25, 0.25], ["Sr", "8h", 0, 0.1682, 0], ["Ca", "8g", 0.3302, 0, 0], ["Al", "8i", 0, 0, 0.2498], ["O", "16m", 0, 0.1402, 0.3545], ["O", "16n", 0.1471, 0, 0.1453], ["F", "8e", 0.25, 0.25, 0]]}}, "values": {"formation_energy_eV_per_atom": -3.379, "energy_above_hull_meV_per_atom": 15, "cohesive_energy_eV_per_atom": 5.77, "band_gap_eV": 5.25, "gap_is_direct": false, "least_direct_gap_eV": 5.51, "density_g_per_cm3": 4.48, "volume_Å3_per_atom": 13.4, "magnetic_order": "none", "dimensions_of_bonding": 3, "is_polar": false, "nearest_neighbours_Å": {"Al–O": 1.76, "Ca–O": 2.33, "Sr–O": 2.43, "Sr–F": 2.44}, "neighbours": {"Sr1": "2 F at 2.74 Å and 8 O (4 at 2.78 and 4 at 2.80 Å)", "Sr2": "6 O (2 at 2.43 and 4 at 2.63 Å) and 2 F at 2.44 Å", "Ca": "6 O (2 at 2.33 and 4 at 2.60 Å) and 2 F at 2.49 Å", "Al": "4 O (2 at 1.76 and 2 at 1.78 Å) [AlO₄ tetrahedron, angles 99 to 115°]", "O1": "1 Al at 1.76 Å, 3 Sr (1 at 2.43 and 2 at 2.78 Å) and 2 Ca at 2.60 Å", "O2": "1 Al at 1.78 Å, 1 Ca at 2.33 Å and 4 Sr (2 at 2.63 and 2 at 2.80 Å)", "F": "4 Sr (2 at 2.44 and 2 at 2.74 Å) and 2 Ca at 2.49 Å"}, "shortest_distances_of_other_pairs_Å": {"Ca–Ca": 3.12, "Ca–Al": 3.16, "Sr–Al": 3.17, "Sr–Sr": 3.18, "Sr–Ca": 3.46}, "lowest_mixture_of_other_formulas": [{"formula": "Sr3AlO4F", "space_group": "I4/mcm", "share_of_atoms": 0.5, "formation_energy_eV_per_atom": -3.352, "structure_is_from": "the Materials Project"}, {"formula": "CaO", "space_group": "Fm-3m", "share_of_atoms": 0.222, "formation_energy_eV_per_atom": -3.219, "structure_is_from": "the Materials Project"}, {"formula": "Sr2Al3O6F", "space_group": "P-1", "share_of_atoms": 0.222, "formation_energy_eV_per_atom": -3.451, "structure_is_by_analogy": true}, {"formula": "SrF2", "space_group": "Fm-3m", "share_of_atoms": 0.056, "formation_energy_eV_per_atom": -4.24, "structure_is_from": "the Materials Project"}], "energy_above_that_mixture_meV_per_atom": 15}, "notes_on_the_results": {"notes": ["Through its 8 O and 2 F, Sr1 shares faces with 4 Sr and 4 Ca, edges with 4 Sr and 4 Al, and corners with 6 Sr and 4 Ca. Through its 6 O and 2 F, Sr2 shares faces with 5 Sr and 4 Ca, edges with 2 Al, and corners with 6 Sr and 2 Al. Through its 6 O and 2 F, Ca shares faces with 8 Sr and 1 Ca, edges with 2 Al, and corners with 4 Sr, 2 Ca and 2 Al. Through its 4 O, Al shares edges with 6 Sr and 2 Ca, and corners with 2 Sr and 2 Ca.", "The formation energy is relative to fcc Sr (ferromagnetic in r²SCAN, unlike the real metal; the moments lower that metal by about 8 meV per Sr atom), fcc Ca, fcc Al, O₂ molecules and F₂ molecules.", "No moments survive from a start with parallel spins.", "The band gap is indirect, from the zone-boundary point k = (1, 0, 0) to Γ. The least direct gap lies at the zone-boundary point k = (1, 0, 0). Here k is in the reciprocal axes of the conventional cell."]}, "run_times": {"relaxation_and_ground_state": ["r²SCAN single point, 2 runs (18 atoms): 23 s (4×4×4 k-mesh, spin-polarised) and 24 s (6×6×6 k-mesh) on 4 vCPUs (AMD EPYC).", "r²SCAN relaxation (18 atoms, 4×4×4 k-mesh, 5 steps): 8 s on 16 vCPUs (AMD EPYC).", "r²SCAN single point with band energies (18 atoms, 4×4×4 k-mesh, bands at 71 k-points): 13 s on 16 vCPUs (AMD EPYC).", "r²SCAN single point with band energies, 2 runs (18 atoms, 4×4×4 k-mesh): 14 s (bands at 27 k-points) and 22 s (bands at 34 k-points) on 4 vCPUs (AMD EPYC).", "Together these used 11 vCPU-minutes."]}}